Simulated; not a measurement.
{"formula": "PdPt4Se8", "space_group": "R-3m", "property": "Bader charges", "method": {"name": "r²SCAN, with Bader's analysis of the density", "program": "our DFT code", "known_error": "In our tests on over 100 crystals, our DFT code's and VASP's mean charges of an element differed by 0.01 e in the median, and by about 0.3 e at most, in perchlorates, where our DFT code's match a calculation with all the electrons."}, "notes": ["Sites are numbered by element in the order of the structure's list, and are given only where an element's atoms differ by 0.05 e or more.", "A Bader charge is not an oxidation state: in a salt it's usually smaller, and in an alloy it also counts how the atoms share the space.", "Our own script averages the atoms' charges, and gives any maximum of the density on a bond between two like atoms of a non-metal or metalloid to those atoms.", "Electrons between the atoms, as in an electride, count as an atom's unless the density has a maximum there.", "The values leave out spin–orbit coupling."], "structure": {"cell": {"a": 7.424, "c": 18.385}, "sites": [["Pd", "3a", 0, 0, 0], ["Pt", "3b", 0, 0, 0.5], ["Pt", "9d", 0.5, 0, 0.5], ["Se", "6c", 0, 0, 0.2387], ["Se", "18h", 0.1611, 0.8389, 0.0933]], "relaxed_in": "r²SCAN", "starting_structure": "a calculated one from the Alexandria database"}, "values": {"mean_charges_e": {"Pd": 0.18, "Pt": 0.18, "Se": -0.11}, "charges_of_unlike_sites_e": {"Pt1": 0.1, "Pt2": 0.2}, "mean_basin_volumes_Å3": {"Pd": 18.6, "Pt": 17.9, "Se": 25.3}}, "ground_state": {"method": "r²SCAN", "program": "our DFT code", "energy_above_hull_meV_per_atom": 57, "magnetic_order": "none"}, "run_times": {"this_property": ["Our DFT code, r²SCAN single point with Bader charges (13 atoms, 7×7×7 k-mesh): 32 s on 4 vCPUs (AMD EPYC)."]}}